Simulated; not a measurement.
{"formula": "CsTlCrCl6", "space_group": "P312", "property": "band gap", "method": {"name": "HSE06, without phonons or spin–orbit coupling, but for the values that name the coupling", "program": "dft", "known_error": "In our tests on 44 magnetic insulators of 3d metals, HSE06 missed the measured gap, mostly an edge of absorption, by 0.7 eV on average, and was usually too wide."}, "notes": ["The least direct gap is taken within one spin.", "HSE06's band edges were sought on its k-mesh, at points where the ground state's bands lie at or near their edges, and where its own levels pointed to a narrower gap. So a place that symmetry doesn't fix is usually taken from those bands, and is only rough.", "HSE06 can hold up moments and open a false gap in a compound that is really a metal, as many with one d electron or a mixed valence are.", "That is with the moments along c, and is only an estimate, since a magnet's band edges may be other states in the two methods.", "Coordinates of k are in the reciprocal axes of the conventional cell.", "The remaining notes are on the crystal's structure and ground state.", "r²SCAN+U+rVV10 can choose the wrong magnetic order, or give one to a crystal that really has none."], "caution": "The crystal's structure or ground state is in some doubt; see the notes after the results.", "structure": {"cell": {"a": 6.824, "c": 7.416}, "sites": [["Cs", "1a", 0, 0, 0], ["Tl", "1d", "1/3", "2/3", 0.5], ["Cr", "1f", "2/3", "1/3", 0.5], ["Cl", "6l", 0.3905, 0.0516, 0.6867]], "relaxed_in": "r²SCAN+U+rVV10 (U = 1 eV on Cr)", "starting_structure": "a calculated one from the Alexandria database"}, "values": {"band_gap_eV": 1.0, "gap_type": "between opposite spins", "valence_top_at": "near k = (0.35, 0.31, 0.39)", "conduction_bottom_at": "Γ", "least_direct_gap_eV": 2.74, "least_direct_gap_at": "Γ", "band_gap_with_spin_orbit_eV": 0.99, "sizes_of_the_largest_moments_within_atomic_spheres_μB": {"Cr": 2.73, "Tl": 0.29}}, "ground_state": {"method": "r²SCAN+U+rVV10", "program": "dft", "energy_above_hull_meV_per_atom": 117, "band_gap_eV": 0.5, "band_gap_with_spin_orbit_eV": 0.49, "magnetic_order": "ferromagnetic", "kind_of_order_is_decided_in_this_method": false}, "notes_on_the_results": {"notes": ["The valence top is in the minority spin, and the conduction bottom in the other.", "The gap with spin–orbit coupling is HSE06's, less the 0.01 eV that the coupling takes from the gap in r²SCAN+U+rVV10 on this structure.", "The remaining notes are on the crystal's structure and ground state.", "The magnetic order is undecided, since the lowest states are too close to rank with confidence.", "The gap depends on the order: in r²SCAN+U+rVV10 and on the same k-points, another state, with opposed spins and no net moment, has a gap that is 0.09 eV wider."]}, "run_times": {"this_property": ["HSE06 single point with band energies (9 atoms, 3×3×3 k-mesh, bands at 6 k-points, spin-polarised): 2.9 min on 16 vCPUs (Intel Xeon)."]}}